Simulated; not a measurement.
{"formula": "Sr5Ga2Sb", "space_group": "I4/mcm", "property": "Bader charges", "method": {"name": "r²SCAN, with Bader's analysis of the density", "program": "our DFT code", "known_error": "In our tests on over 100 crystals, our DFT code's and VASP's mean charges of an element differed by 0.01 e in the median, and by about 0.3 e at most, in perchlorates, where our DFT code's match a calculation with all the electrons."}, "notes": ["A Bader charge is not an oxidation state: in a salt it's usually smaller, and in an alloy it also counts how the atoms share the space.", "Our own script averages the atoms' charges, and gives any maximum of the density on a bond between two like atoms of a non-metal or metalloid to those atoms.", "Electrons between the atoms, as in an electride, count as an atom's unless the density has a maximum there.", "The values leave out spin–orbit coupling."], "caution": "The crystal's structure or ground state is in some doubt; see the notes after the results.", "structure": {"cell": {"a": 8.505, "c": 15.508}, "sites": [["Sr", "4c", 0, 0, 0], ["Sr", "16l", 0.1751, 0.6751, 0.1405], ["Ga", "8h", 0.3926, 0.8926, 0], ["Sb", "4a", 0, 0, 0.25]], "relaxed_in": "r²SCAN", "starting_structure": "a calculated one from the Alexandria database"}, "values": {"mean_charges_e": {"Sr": 1.23, "Ga": -1.84, "Sb": -2.28}, "mean_basin_volumes_Å3": {"Sr": 24.7, "Ga": 44.6, "Sb": 63.0}, "electrons_outside_the_atoms_per_formula_unit": 0.17}, "ground_state": {"method": "r²SCAN", "program": "our DFT code", "energy_above_hull_meV_per_atom": 3, "magnetic_order": "ferromagnetic", "kind_of_order_is_decided_in_this_method": false}, "notes_on_the_results": {"notes": ["The density has maxima away from the nuclei, whose 0.17 electrons per formula unit belong to no atom.", "The remaining notes are on the crystal's structure and ground state.", "The magnetic order is undecided, since the lowest states are too close to rank with confidence. DFT often gives a metal weak moments that the real one lacks, so this one's may not be real."]}, "run_times": {"this_property": ["Our DFT code, r²SCAN single point with Bader charges (16 atoms, 200 k-points, spin-polarised): 62 s on 16 vCPUs (AMD EPYC)."]}}